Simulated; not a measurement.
{"formula": "Sr2ZrO4", "space_group": "Pbam", "property": "point defect", "of": {"defect": "interstitial Zr"}, "method": {"name": "r²SCAN supercell at one k-point, searched from several starting structures in PBEsol, corrected for its size, and set against HSE06's band edges", "program": "VASP 6.6.1, with our DFT code for the band edges and the permittivity, and pydefect 0.10.1 for the correction"}, "notes": ["Charges from +4 to 0 were calculated, in a supercell of 84 atoms whose images lie 11.8 Å apart. There, at one mean-value k-point, away from Γ, VASP relaxed twelve defect structures with PBEsol, and then, with r²SCAN, the best at each charge that the defect held. A relaxation stops, often at its first step in the second functional, once it is predicted to gain under 4 meV more in the first or 8 meV in the second, and that gain is counted. One that runs out of steps may have up to 50 meV left. The size correction (after Kumagai and Oba) uses a static permittivity of 12 to 50 by axis.", "The remaining notes are on the crystal's structure and ground state.", "The gap in r²SCAN is typically 20 to 30% too narrow, by our tests."], "caution": "Some of these results are doubtful; see the notes after them.", "structure": {"cell": {"a": 6.052, "b": 10.252, "c": 3.381}, "sites": [["Sr", "4g", 0.0669, 0.3204, 0], ["Zr", "2b", 0, 0, 0.5], ["O", "4g", 0.2146, 0.0458, 0], ["O", "4h", 0.1322, 0.8139, 0.5]], "relaxed_in": "r²SCAN", "starting_structure": "a calculated one from the Open Quantum Materials Database"}, "values": {"host_band_gap_eV": 5.11, "stable_charges": [4, 3, 2, 1, 0], "further_charges_may_be_stable": true, "transition_levels": [{"charges": "+4/+3", "above_valence_band_eV": 2.59, "below_conduction_band_eV": 2.52}, {"charges": "+3/+2", "above_valence_band_eV": 3.06, "below_conduction_band_eV": 2.05}, {"charges": "+2/+1", "above_valence_band_eV": 3.89, "below_conduction_band_eV": 1.22}, {"charges": "+1/0", "above_valence_band_eV": 4.26, "below_conduction_band_eV": 0.85}], "formation_energy_with_fermi_level_at_valence_band_top_eV": {"+4": -9.43, "+3": -6.84, "+2": -3.78, "+1": 0.11, "0": 4.38}, "formation_energy_with_fermi_level_in_mid_gap_eV": 0.79, "growth_for_these_energies": {"favours_the_defect": "most", "chemical_potentials_from_elements_at_0_K_eV": {"Zr": -0.11}, "in_equilibrium_with": ["the phases into which the crystal would decompose, in its place", "elemental Sr", "solid SrO from the Materials Project", "solid SrZrO₃ from the Materials Project"]}, "opposite_growth": {"chemical_potentials_from_elements_at_0_K_eV": {"Zr": -9.81}, "in_equilibrium_with": ["the phases into which the crystal would decompose, in its place", "O₂ gas at 1000 K and 1 bar", "solid SrO from the Materials Project", "solid SrZrO₃ from the Materials Project"], "adds_to_formation_energy_eV": 9.7}, "unpaired_electrons": {"+4": 0, "+3": 1, "+2": 0, "+1": 1, "0": 2}, "capture_of_a_carrier": {"charge_before": 3, "captures": "hole", "zero_phonon_line_eV": 2.59, "relaxation_energy_eV": 1.13, "mean_phonon_energy_meV": 86, "huang_rhys_factor": null, "classical_barrier_to_nonradiative_capture_eV": 0.47, "emission_peak_if_radiative_eV": 1.46, "emission_width_at_300_K_eV": 0.76}}, "ground_state": {"method": "r²SCAN", "program": "our DFT code", "energy_above_hull_meV_per_atom": 30, "magnetic_order": "none"}, "notes_on_the_results": {"notes": ["Aligned by the mean electrostatic potential, HSE06's valence-band top lies 0.75 eV below r²SCAN's, and its conduction-band bottom 0.30 eV above r²SCAN's, whose gap is 4.06 eV with the supercell's settings. Unless it is said below, a deep level stays put while those edges move, so its depth changes by that edge's shift.", "At a charge of +4, it has 5 O at 2.03 to 2.16 Å, and 2 O atoms have moved 0.8 Å towards it. At a charge of +3, with one unpaired electron and 87% of the atoms' spin on two Zr, it has 5 O at 2.01 to 2.39 Å, and one Zr atom has moved 1.4 Å away from it. At a charge of +2, it has 4 O at 2.02 to 2.26 Å, and one Zr atom has moved 1.3 Å away from it. At a charge of +1, with one unpaired electron and 51% of the atoms' spin on one Zr, it has 4 O at 2.04 to 2.32 Å, and one Zr atom has moved 1.2 Å away from it. At a charge of 0, with two unpaired electrons and 44% of the atoms' spin on two Zr, it has 4 O at 2.06 to 2.24 Å, and one Zr atom has moved 1.3 Å away from it.", "These energies put the crystal 30 meV per atom above its competing phases of other formulas, which is within the functional's error, so it is taken as level with them, which narrows the chemical potentials' range or fixes them. From its element at 0 K, whatever else that would form, it costs 0.11 eV less.", "At a charge of +3 the defect can capture a hole from the valence-band top, which frees 2.59 eV. The atoms then move, by 21.0 amu^½ Å in mass-weighted distance, and give 1.13 eV to phonons, so the emission peaks at 1.46 eV. Of that relaxation, 0.75 eV is the correction for the cell's size, mostly for the ions' polarisation beyond it. The motion and its forces are only those within the cell. By the forces that set off that motion, the phonons' mean energy is 86 meV, and so the Huang–Rhys factor is 13. That makes the band 0.73 eV wide at half its height in the cold, and 0.76 eV at 300 K. The two states' parabolas cross 0.47 eV up, which is the classical barrier to capture without light. Any error in HSE06's gap passes into these energies. Stiff modes rule the phonons' mean energy, and far softer ones the atoms' motion, so that Huang–Rhys factor can't be trusted. The hole is taken from its band's edge, though by this method it first traps itself in this crystal, by 0.61 eV, which would lower the zero-phonon line by as much. In our tests in GaN, this method's emission peaks were 0.15 to 0.9 eV too low.", "Where Zr has a partly filled d or f shell, its levels are less sure, since r²SCAN misplaces such a shell. No run was made at a negative charge, since the search stops where PBEsol shows no level of the defect's own for more electrons, so such a state isn't ruled out.", "O₂ is taken as no richer than at 1000 K and 1 bar, and all else is at 0 K. With the Fermi level less than 2.36 eV above the valence-band top its energy is below zero, so it would form until it had pushed the Fermi level back.", "The size correction reaches 2.0 eV, so the energy at a charge of +4 is less sure. Each charge's spin was chosen at a k-point that splits degenerate levels, and in PBEsol unless another came close there, so a higher one may be the true one. Only its likeliest places were calculated, so a lower one may have been missed. Only the nearest neighbours are listed, so longer bonds may be left out. HSE06 often makes so wide a gap too narrow, by a few tenths of an eV or, in the widest, by over 2 eV, so levels may lie further from one edge or both than is given, and one just inside the true gap may be missed. The edges' error also passes into the formation energies of charged states, and of those with a shallow or localised carrier.", "The remaining notes are on the crystal's structure and ground state.", "Another structure of this formula, one built by analogy in space group P4_2/ncm, lies 15 meV per atom below the crystal."], "on_the_method": {"known_error": "This sort of defect wasn't checked systematically, but donors' levels deeper than 0.1 eV were 0.4 eV from measured ones on average, and anion vacancies' 0.6 eV; formation energies were 0.5 eV off for Schottky and Frenkel pairs, nearly all in halides, and a like calculation of neutral oxygen vacancies was 0.8 eV off."}}, "run_times": {"this_property": ["Our DFT code, r²SCAN single point (14 atoms, 48 k-points): 11 s on 4 vCPUs (AMD EPYC).", "Our DFT code, HSE06 single point with band energies (14 atoms, 30 k-points, bands at 3 k-points): 43 s on 16 vCPUs (AMD EPYC).", "Our DFT code, r²SCAN single point with band energies (14 atoms, 135 k-points, bands at 4 k-points): 17 s on 4 vCPUs (AMD EPYC).", "Our DFT code, r²SCAN DFPT Γ-point phonons, permittivity and Born charges with their ground state (14 atoms, 48 k-points, further k-points of its own for the field's response): 21 s on 16 vCPUs (AMD EPYC).", "pydefect, finite-size charge corrections, 15 runs: 2 to 4 s each on 4 vCPUs (AMD EPYC), summing to 43 s.", "Its runs, timed or not, include those on the perfect crystal, and any on an element, but not those behind its hull of competing phases."]}}